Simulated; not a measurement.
{"formula": "HfO2", "crystal": "monoclinic HfO2", "space_group": "P2_1/c", "property": "how much a point defect lowers the lattice thermal conductivity", "of": {"defect": "H between the atoms", "charge": 1, "unpaired_electrons": 0, "masses_amu": {"H": 1.0}, "1e20_per_cm3_as_percent_of_the_atoms": 0.11}, "series": ["Defects between the atoms in monoclinic HfO2, at a charge of +1, as scatterers of heat", "H between the atoms in monoclinic HfO2, at each charge, as a scatterer of heat", "H between the atoms in different crystals, at a charge of +1, as a scatterer of heat"], "method": {"programs": "VASP 6.6.1 for the forces, phono3py 4.13 for three-phonon scattering and the Boltzmann equation, FourPhonon 1.3 for four-phonon scattering, and our own scripts for the sum over the three lowest branches, isotope scattering (by Tamura's formula), relaxations, force constants and T-matrix", "steps": ["The defect's spin and starting structure were taken from a separate search of ours in VASP, among several structures. By that search's energies in r²SCAN, set against HSE06's band edges, this is its stable charge for Fermi levels from 0 to 3.91 eV above the valence-band top, in a gap of 5.68 eV.", "It was relaxed in r²SCAN in supercells of 72 and 144 sites, and from r²SCAN's structure in HSE06 and in PBEsol in 72, each at that method's own lattice constants, in a uniform background charge. Its distances and stretching constants are given for the large supercell in r²SCAN, and for the small one in the other two.", "In each of those, force constants were calculated for the guest and its first neighbours, and for any far-moved or spin-bearing atoms and their neighbours, by moves of ±0.02 Å, with symmetry used for equivalent atoms. In r²SCAN's small supercell that was done for the nearest 17 atoms, out to about the second neighbours, and every method takes the outer ones' part from there. HSE06 and PBEsol take the change from the small supercell to the large one from r²SCAN. Further out, to about 9 Å, the change in the force constants comes from the defect's strain and the pure crystal's third-order constants.", "Each phonon's rate of scattering is the T-matrix's, which holds to all orders for one defect in an endless crystal (after Mingo and others, 2010). It's averaged over the defect's orientations, multiplied by the concentration, and added to the phonon's other rates. A rate that is given for a frequency is a weighted mean over the phonons within about 12% of it, each scaled to it as the fourth power (or within about 20% and as the square, for the pure crystal's). So near a sharp resonance it can be far from the rate at that very frequency. Mass and bonds interfere, so their separate parts don't add up to the whole. A resonance here is a frequency at which one scattering channel's phase shift rises through an odd multiple of π/2, where that channel scatters as strongly as it can. It may be sharp or very broad, and is counted only if the shift goes on by at least 0.1π before it falls back. The shifts are found with the crystal's spectrum smoothed over about 0.2% of its highest frequency, so a resonance that needs a sharper feature of that spectrum, such as a flat band's edge, isn't counted. In 200 tests on coarser grids of frequencies and wavevectors, 96% gave the same result within 3%. In the others the lowest resonance moved by up to 60%, or was found on only one grid.", "The pure crystal was relaxed in each method, at 0 K and with no thermal expansion. HSE06's was relaxed in r²SCAN with the hybrid's change in the forces and stress added, as found in a supercell of 72 atoms.", "Its harmonic force constants come from moving each atom by ±0.02 Å, in r²SCAN in a supercell of 144 atoms. HSE06's and PBEsol's are those, plus the method's own difference from r²SCAN in 72 atoms. Each supercell has one k-point, away from Γ, and a cutoff of 420 eV. The dipoles' long-range part has VASP's Born charges in PBEsol, and the electronic permittivity in r²SCAN from our DFT code. It's multiplied by 1.03 in HSE06 and 0.92 in PBEsol, as fitted to their distant force constants.", "Its third- and fourth-order constants were fitted to the forces in small, randomly shaken supercells, in r²SCAN and in PBEsol. HSE06 has no fit of its own. It takes r²SCAN's, with the third order multiplied by 1.02, the ratio of the two methods' cubic forces in one shaken supercell.", "The conductivity is the lattice's alone, with three-phonon, four-phonon and natural isotope scattering, and is a mean over directions unless one is named. Relaxation times were summed over a mesh of 2,197 wavevectors, except in the three lowest branches, which our own script summed over 6,000 distinct ones that crowd towards Γ. There the three- and four-phonon rates are interpolated, with the three-phonon ones near Γ calculated on meshes two and four times as fine. For longer waves than were calculated, both are taken to fall as the square of the frequency. What the full solution of the Boltzmann equation adds to the relaxation times' result was taken from a mesh of 125 wavevectors, and the tunnelling between branches was added."], "known_error": "This method missed our pass mark against measurements at 300 K. For 11 impurities that give few free carriers, r²SCAN's added thermal resistivity is typically off by a factor of 1.6, either way, where the mark was 1.5. The worst three are off by 2.5 to 3, and the conductivity itself typically by 22%. Of 21 pairs of their samples that differ clearly, 15 are in the right order. A twelfth impurity gave no result. No oxide or interstitial is in that check. It's much worse for dopants that give free carriers. For five in Si, 3C-SiC and GaN, the measured added resistivity is typically four times r²SCAN's, and can be far more, probably because the carriers' own scattering is left out. So these values aren't those of a crystal with that many free carriers. The change in the force constants is cut off beyond the nearest atoms, in every method alike. Against r²SCAN's own forces for a frozen sound wave, on ten dopants, that put the bonds' part of the scattering off by about 10% in the middle of the acoustic band, and by a typical factor of 1.5 (2.7 at worst) at the lowest frequencies tested, either way. Against published calculations of 12 defects, r²SCAN's added resistivity is within 40% for nine. For three shallow dopants it's about two to four times smaller than theirs, which we haven't explained."}, "results": {"r²SCAN": {"mean_conductivity_at_300_K_without_free_carriers_W_per_m_K": {"pure": 13.1, "1e17 per cm³": 13.1, "1e18 per cm³": 13.1, "1e19 per cm³": 13.0, "1e20 per cm³": 12.5, "1e21 per cm³": 9.71}, "defects_per_cm3_that_lower_it_by": {"a tenth": 2.6e+20, "half": "over 1e21"}, "with_1e20_defects_per_cm3": {"fall_at_300_K_percent": 4.4, "added_thermal_resistivity_at_300_K_m_K_per_kW": 3.5, "conductivity_at_300_K_with_part_of_the_scattering_W_per_m_K": {"the change of the bonds alone, as if the guest had no mass": 12.5}, "other_conductivities_W_per_m_K": {"along a, at 300 K": {"pure": 13.1, "with_defects": 12.5}, "along b, at 300 K": {"pure": 14.9, "with_defects": 14.3}, "across a and b, at 300 K": {"pure": 11.2, "with_defects": 10.7}, "at 200 K": {"pure": 21.7, "with_defects": 20.1}, "at 400 K": {"pure": 9.51, "with_defects": 9.23}, "at 600 K": {"pure": 6.32, "with_defects": 6.21}, "with boundaries that limit free paths to 20 nm, at 300 K": {"pure": 5.41, "with_defects": 5.18}, "with boundaries that limit free paths to 100 nm, at 300 K": {"pure": 8.42, "with_defects": 8.0}, "with boundaries that limit free paths to 1000 nm, at 300 K": {"pure": 11.4, "with_defects": 10.8}}, "below_which_half_of_the_heat_is_carried_by_relaxation_times_at_300_K": {"frequency_THz": {"pure": 2.3}, "free_path_nm": {"pure": 41}}, "mean_scattering_rates_of_phonons_at_300_K_per_ns": {"1.5 THz": {"by_the_defects": 0.41, "by_their_bonds_alone": 0.41, "in_the_pure_crystal": 40}, "2 THz": {"by_the_defects": 1.5, "by_their_bonds_alone": 1.5, "in_the_pure_crystal": 61}, "3 THz": {"by_the_defects": 9.8, "by_their_bonds_alone": 9.8, "in_the_pure_crystal": 120}, "4 THz": {"by_the_defects": 23, "by_their_bonds_alone": 23, "in_the_pure_crystal": 180}, "6 THz": {"by_the_defects": 40, "by_their_bonds_alone": 40, "in_the_pure_crystal": 330}, "8 THz": {"by_the_defects": 51, "by_their_bonds_alone": 52, "in_the_pure_crystal": 670}}}, "lowest_resonance": {"frequency_THz": 8.1}, "the_guest's_neighbours": [{"to": "1 O", "distance_Å": 0.98, "stretching_constant_eV_per_Å2": 40.7}, {"to": "1 O", "distance_Å": 1.9, "stretching_constant_eV_per_Å2": -0.9}, {"to": "1 O", "distance_Å": 2.28, "stretching_constant_eV_per_Å2": -0.5}, {"to": "1 Hf", "distance_Å": 2.34, "stretching_constant_eV_per_Å2": 2.7}, {"to": "1 O", "distance_Å": 2.48, "stretching_constant_eV_per_Å2": -0.6}], "principal_stiffnesses_against_moving_that_atom_alone_eV_per_Å2": {"H": [2.1, 3.2, 42.6]}}, "HSE06": {"mean_conductivity_at_300_K_without_free_carriers_W_per_m_K": {"pure": 13.0, "1e17 per cm³": 13.0, "1e18 per cm³": 13.0, "1e19 per cm³": 13.0, "1e20 per cm³": 12.5, "1e21 per cm³": 9.69}, "defects_per_cm3_that_lower_it_by": {"a tenth": 2.6e+20, "half": "over 1e21"}, "with_1e20_defects_per_cm3": {"fall_at_300_K_percent": 4.4, "added_thermal_resistivity_at_300_K_m_K_per_kW": 3.5, "conductivity_at_300_K_with_part_of_the_scattering_W_per_m_K": {"the change of the bonds alone, as if the guest had no mass": 12.5}, "other_conductivities_W_per_m_K": {"along a, at 300 K": {"pure": 13.2, "with_defects": 12.6}, "along b, at 300 K": {"pure": 14.6, "with_defects": 13.9}, "across a and b, at 300 K": {"pure": 11.4, "with_defects": 10.9}, "at 200 K": {"pure": 21.7, "with_defects": 20.0}, "at 400 K": {"pure": 9.49, "with_defects": 9.21}, "at 600 K": {"pure": 6.31, "with_defects": 6.2}, "with boundaries that limit free paths to 20 nm, at 300 K": {"pure": 5.4, "with_defects": 5.16}, "with boundaries that limit free paths to 100 nm, at 300 K": {"pure": 8.4, "with_defects": 7.97}, "with boundaries that limit free paths to 1000 nm, at 300 K": {"pure": 11.3, "with_defects": 10.8}}, "below_which_half_of_the_heat_is_carried_by_relaxation_times_at_300_K": {"frequency_THz": {"pure": 2.3}, "free_path_nm": {"pure": 41}}, "mean_scattering_rates_of_phonons_at_300_K_per_ns": {"1.5 THz": {"by_the_defects": 0.4, "by_their_bonds_alone": 0.4, "in_the_pure_crystal": 40}, "2 THz": {"by_the_defects": 1.4, "by_their_bonds_alone": 1.4, "in_the_pure_crystal": 61}, "3 THz": {"by_the_defects": 9.9, "by_their_bonds_alone": 9.9, "in_the_pure_crystal": 120}, "4 THz": {"by_the_defects": 23, "by_their_bonds_alone": 23, "in_the_pure_crystal": 190}, "6 THz": {"by_the_defects": 41, "by_their_bonds_alone": 41, "in_the_pure_crystal": 330}, "8 THz": {"by_the_defects": 50, "by_their_bonds_alone": 51, "in_the_pure_crystal": 670}}}, "lowest_resonance": {"frequency_THz": 8.1}, "the_guest's_neighbours": [{"to": "1 O", "distance_Å": 0.97, "stretching_constant_eV_per_Å2": 42.8}, {"to": "1 O", "distance_Å": 1.9, "stretching_constant_eV_per_Å2": -1.0}, {"to": "1 O", "distance_Å": 2.27, "stretching_constant_eV_per_Å2": -0.6}, {"to": "1 Hf", "distance_Å": 2.33, "stretching_constant_eV_per_Å2": 2.8}, {"to": "1 O", "distance_Å": 2.5, "stretching_constant_eV_per_Å2": -0.6}], "principal_stiffnesses_against_moving_that_atom_alone_eV_per_Å2": {"H": [2.2, 3.3, 44.3]}}, "PBEsol": {"mean_conductivity_at_300_K_without_free_carriers_W_per_m_K": {"pure": 13.2, "1e17 per cm³": 13.2, "1e18 per cm³": 13.2, "1e19 per cm³": 13.1, "1e20 per cm³": 12.6, "1e21 per cm³": 9.73}, "defects_per_cm3_that_lower_it_by": {"a tenth": 2.5e+20, "half": "over 1e21"}, "with_1e20_defects_per_cm3": {"fall_at_300_K_percent": 4.6, "added_thermal_resistivity_at_300_K_m_K_per_kW": 3.7, "conductivity_at_300_K_with_part_of_the_scattering_W_per_m_K": {"the change of the bonds alone, as if the guest had no mass": 12.6}, "other_conductivities_W_per_m_K": {"along a, at 300 K": {"pure": 13.0, "with_defects": 12.4}, "along b, at 300 K": {"pure": 15.4, "with_defects": 14.7}, "across a and b, at 300 K": {"pure": 11.3, "with_defects": 10.8}, "at 200 K": {"pure": 22.2, "with_defects": 20.4}, "at 400 K": {"pure": 9.56, "with_defects": 9.26}, "at 600 K": {"pure": 6.33, "with_defects": 6.22}, "with boundaries that limit free paths to 20 nm, at 300 K": {"pure": 5.37, "with_defects": 5.12}, "with boundaries that limit free paths to 100 nm, at 300 K": {"pure": 8.44, "with_defects": 7.99}, "with boundaries that limit free paths to 1000 nm, at 300 K": {"pure": 11.4, "with_defects": 10.9}}, "below_which_half_of_the_heat_is_carried_by_relaxation_times_at_300_K": {"frequency_THz": {"pure": 2.3}, "free_path_nm": {"pure": 42}}, "mean_scattering_rates_of_phonons_at_300_K_per_ns": {"1.5 THz": {"by_the_defects": 0.44, "by_their_bonds_alone": 0.44, "in_the_pure_crystal": 40}, "2 THz": {"by_the_defects": 1.6, "by_their_bonds_alone": 1.6, "in_the_pure_crystal": 60}, "3 THz": {"by_the_defects": 9.5, "by_their_bonds_alone": 9.5, "in_the_pure_crystal": 120}, "4 THz": {"by_the_defects": 23, "by_their_bonds_alone": 23, "in_the_pure_crystal": 180}, "6 THz": {"by_the_defects": 41, "by_their_bonds_alone": 41, "in_the_pure_crystal": 320}, "8 THz": {"by_the_defects": 54, "by_their_bonds_alone": 55, "in_the_pure_crystal": 670}}}, "lowest_resonance": {"frequency_THz": 7.9}, "the_guest's_neighbours": [{"to": "1 O", "distance_Å": 1.0, "stretching_constant_eV_per_Å2": 35.6}, {"to": "1 O", "distance_Å": 1.86, "stretching_constant_eV_per_Å2": -1.1}, {"to": "1 O", "distance_Å": 2.24, "stretching_constant_eV_per_Å2": -0.6}, {"to": "1 Hf", "distance_Å": 2.33, "stretching_constant_eV_per_Å2": 2.7}, {"to": "1 O", "distance_Å": 2.44, "stretching_constant_eV_per_Å2": -0.6}], "principal_stiffnesses_against_moving_that_atom_alone_eV_per_Å2": {"H": [2.1, 2.9, 36.9]}}}, "agreement": "At 300 K, 1e20 of these defects per cm³ lower the mean conductivity by 4.4% in r²SCAN, 4.4% in HSE06 and 4.6% in PBEsol. So the methods agree closely on the added resistivity, whose largest value is 1.04 times the smallest. The lowest resonance is at 8.1 THz in r²SCAN, 8.1 THz in HSE06 and 7.9 THz in PBEsol.", "structure": {"host": {"cell_in_Å": {"r²SCAN": {"a": 5.09, "b": 5.158, "c": 5.266, "β": 99.473}, "HSE06": {"a": 5.091, "b": 5.147, "c": 5.263, "β": 99.523}, "PBEsol": {"a": 5.075, "b": 5.156, "c": 5.243, "β": 99.625}}, "sites_in_r²SCAN": [["Hf", "4e", 0.2237, 0.0417, 0.2922], ["O", "4e", 0.0523, 0.7422, 0.5209], ["O", "4e", 0.4295, 0.1655, 0.6568]], "starting_structure": "a measured one from the Crystallography Open Database"}, "the_guest's_place_in_r²SCAN_as_fractions_of_the_cell": [0.633, 0.014, 0.222], "nearby_atoms_in_r²SCAN_in_Å_from_the_guest_with_x_along_a_and_y_in_the_plane_of_a_and_b": [["H", 0.0, 0.0, 0.0], ["O", -0.36, -0.78, 0.48], ["O", -0.97, 1.6, -0.34], ["O", 1.36, 1.25, 1.33], ["Hf", -2.3, 0.19, 0.37], ["O", 1.79, 1.16, -1.25], ["Hf", 0.33, -0.25, 2.58], ["Hf", 0.81, -2.52, -0.11], ["O", 0.03, -1.81, -1.98], ["O", -1.43, 0.77, 2.24], ["O", 1.82, -1.41, 1.54], ["Hf", 0.74, 2.74, -0.07], ["O", 2.32, -1.33, -1.05], ["Hf", 1.19, -0.29, -2.7], ["Hf", 2.96, 0.14, 0.37], ["O", -0.54, 0.77, -2.93], ["O", -2.79, -1.3, -1.04]]}, "notes": {"on all the methods": ["These values are for this defect alone, spread at random, with no clusters or precipitates. The higher concentrations may be far more than the crystal can dissolve.", "A charged defect comes with free carriers or with other defects that balance its charge, and their own scattering is left out, as is any heat that carriers conduct. For a shallow dopant, the free carriers can scatter more than the dopant does.", "The charge's pull on the ions is included only within the supercell. In 16 tests in r²SCAN, carrying it on to 11 Å by Coulomb's law typically raised the added resistivity by about 10% (from −4 to +21%), so it's probably a little low here, unless other charges screen that pull. The rates at the lowest frequencies typically rose by half, and at most nearly threefold, while some others fell. In 56 more tests it moved the lowest resonance by over 10% in about a tenth, and at most by a factor of two.", "Spin–orbit coupling is left out.", "In r²SCAN, the added resistivity at 1e20 per cm³ changes by 0.7% without the finest mesh of wavevectors, by relaxation times, and by 0.75% if the second neighbours' own force constants come from the strain alone.", "One of the pure crystal's shear moduli can be found from its long waves in two ways, which elasticity requires to agree. As speeds of sound, they differ by 9% in r²SCAN, probably from errors in the supercell's most distant force constants. ", "The fit of r²SCAN's third-order constants leaves 9.4% of the cubic forces unexplained, against 3 to 6% in most of our crystals, so the pure crystal's scattering is less sure.", "The pure crystal's own force constants and scattering rates were calculated once beforehand, in 731 core-hours, which the runs below leave out.", "VASP prints its BRMIX warning once in a charged cell's first, rough run, since that starts from neutral atoms' density. That one is harmless."]}, "run_times": ["r²SCAN relaxation in VASP (73 atoms): 401 s on 16 vCPUs (AMD EPYC).", "r²SCAN force constants in VASP, 4 runs (73 atoms): 724 to 1,851 s each on 16 vCPUs (AMD EPYC).", "the change in the force constants, and the supercell's stability, 4 runs: 1 to 2 s each on 4 vCPUs (AMD EPYC).", "r²SCAN relaxation in VASP (145 atoms): 796 s on 32 vCPUs (AMD EPYC).", "r²SCAN force constants in VASP, 4 runs (145 atoms): 1,870 to 2,460 s each on 32 vCPUs (AMD EPYC, Intel Xeon).", "the T-matrix, and the Boltzmann equation in phono3py, 3 runs: 161 to 202 s each on 16 vCPUs (AMD EPYC, Intel Xeon).", "the scattering's phase shifts, for any resonances, 3 runs: 63 to 70 s each on 16 vCPUs (Intel Xeon).", "HSE06 relaxation in VASP (73 atoms): 1,008 s on 16 vCPUs (AMD EPYC).", "HSE06 force constants in VASP, 8 runs (73 atoms): 1,784 to 2,683 s each on 16 vCPUs (AMD EPYC, Intel Xeon).", "PBEsol relaxation in VASP (73 atoms): 96 s on 16 vCPUs (Intel Xeon).", "PBEsol force constants in VASP (73 atoms): 1,460 s on 16 vCPUs (AMD EPYC)."]}